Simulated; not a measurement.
{"series": "Interstitials at interface 1, in a stack of orthorhombic Hf₀.₅Zr₀.₅O₂ between W(001) electrodes, by the element", "what_changes": "the element", "about": "These values are gathered from the members' own records, and the series may have further members that aren't given here. A pair of members is compared in the methods that have both. The methods disagree on it if two put it in opposite orders, each by more than any stated margin, and it's otherwise too close to tell if one is within that margin. Signs are counted likewise. A percentage is null where the mean size is within the margin. Agreement between methods doesn't show that they're right.", "quantities": [{"quantity": "the formation energy at the electrode's Fermi level, with atoms from their elements, in eV", "methods_and_checks": ["Plane-wave PAW DFT, with waves that fade out about a cutoff of 510 eV and end at 561, a shifted 2×2×1 k-mesh and 0.2 eV of Gaussian smearing, extrapolated to none. The meta-GGA r²SCAN relaxed all the atoms, and so did the screened hybrid HSE06 for a defect that was put over 3.5 Å into the oxide. The other values, with the meta-GGA LAK's and the GGA PBEsol's, are single points on r²SCAN's structures. Each functional's last run had a search for lower electronic states, and a free spin unless a note says otherwise. A hybrid gives the oxide the widest gap of these, and is the least suited to the metal. Against 10 measured barriers for electrons, in stacks with stoichiometric interfaces, HSE06 was 1.34 eV off on average (42% of their size), mostly too low. That failed our check, as it did no better between like cases than predicting no change. Against 8 measured barriers for electrons, in stacks with oxidised interfaces, HSE06 was 0.80 eV off on average (25% of their size), mostly too low. That failed our check, as it did no better between like cases than predicting no change. A defect's shift of the barrier had the measured sign in 9 of 9 cases in HSE06, as a median over sites, though 7 of those medians were under 0.1 eV. No formation energy or size of a shift was checked. The cell is neutral, so any charge on the defect comes from the electrodes, whose Fermi level sets it. Every value is for this cell's 7.5 × 10¹³ defects per cm², with no correction to a lone defect. Inside the oxide that density favours smaller charges, lowers a positive defect's levels and raises a negative one's. No value has vibrations or temperature. At interface 2 the electrode has drawn O outwards, so that the oxide's outer layers there are rebuilt and have O vacancies of their own."], "members": [{"member": "F, 1.9 Å from the electrode's outer plane at interface 1", "note": "In PBEsol the oxide's inner atoms hold a little charge at the Fermi level, in the tails of the electrode's states or in states of their own. In LAK the spins of far atoms differ from the clean stack's, which adds noise to that energy.", "HSE06": -4.31, "LAK": -4.59, "r²SCAN": -4.71, "PBEsol": -4.36}, {"member": "H, 1.4 Å from the electrode's outer plane at interface 1", "note": "In PBEsol the oxide's inner atoms hold a little charge at the Fermi level, in the tails of the electrode's states or in states of their own.", "HSE06": -0.76, "LAK": -0.68, "r²SCAN": -0.73, "PBEsol": -0.78}, {"member": "N, 1.5 Å from the electrode's outer plane at interface 1", "note": "The barrier's shift is this form's, and not the defect's in general. In r²SCAN another form is 0.03 eV higher, and at this cell's density shifts it by +0.02 eV instead of −0.09. In PBEsol the oxide's inner atoms hold a little charge at the Fermi level, in the tails of the electrode's states or in states of their own.", "HSE06": -2.29, "LAK": -2.36, "r²SCAN": -2.62, "PBEsol": -2.57}, {"member": "O, 1.9 Å from the electrode's outer plane at interface 1", "note": "In PBEsol the oxide's inner atoms hold a little charge at the Fermi level, in the tails of the electrode's states or in states of their own. In LAK the spins of far atoms differ from the clean stack's, which adds noise to that energy.", "HSE06": -4.67, "LAK": -4.76, "r²SCAN": -5.08, "PBEsol": -4.91}], "agreement": {"margin": 0.05, "all methods": {"on_each_member's_sign": {"agree": 4, "disagree": 0}, "on_each_pair's_order": {"agree": 6, "disagree": 0}}, "LAK against HSE06": {"on_each_member's_sign": {"agree": 4, "disagree": 0}, "on_each_pair's_order": {"agree": 6, "disagree": 0}, "mean_difference": -0.09, "mean_absolute_difference_as_percent_of_the_mean_size": 4.3, "mean_absolute_difference_in_changes_between_members_as_percent_of_their_mean_size": 8.0}, "r²SCAN against HSE06": {"on_each_member's_sign": {"agree": 4, "disagree": 0}, "on_each_pair's_order": {"agree": 6, "disagree": 0}, "mean_difference": -0.278, "mean_absolute_difference_as_percent_of_the_mean_size": 9.7, "mean_absolute_difference_in_changes_between_members_as_percent_of_their_mean_size": 10.1}, "PBEsol against HSE06": {"on_each_member's_sign": {"agree": 4, "disagree": 0}, "on_each_pair's_order": {"agree": 6, "disagree": 0}, "mean_difference": -0.148, "mean_absolute_difference_as_percent_of_the_mean_size": 4.9, "mean_absolute_difference_in_changes_between_members_as_percent_of_their_mean_size": 7.1}}}, {"quantity": "the shift of the electron barrier at the nearer interface, in eV", "methods_and_checks": ["Plane-wave PAW DFT, with waves that fade out about a cutoff of 510 eV and end at 561, a shifted 2×2×1 k-mesh and 0.2 eV of Gaussian smearing, extrapolated to none. The meta-GGA r²SCAN relaxed all the atoms, and so did the screened hybrid HSE06 for a defect that was put over 3.5 Å into the oxide. The other values, with the meta-GGA LAK's and the GGA PBEsol's, are single points on r²SCAN's structures. Each functional's last run had a search for lower electronic states, and a free spin unless a note says otherwise. A hybrid gives the oxide the widest gap of these, and is the least suited to the metal. Against 10 measured barriers for electrons, in stacks with stoichiometric interfaces, HSE06 was 1.34 eV off on average (42% of their size), mostly too low. That failed our check, as it did no better between like cases than predicting no change. Against 8 measured barriers for electrons, in stacks with oxidised interfaces, HSE06 was 0.80 eV off on average (25% of their size), mostly too low. That failed our check, as it did no better between like cases than predicting no change. A defect's shift of the barrier had the measured sign in 9 of 9 cases in HSE06, as a median over sites, though 7 of those medians were under 0.1 eV. No formation energy or size of a shift was checked. The cell is neutral, so any charge on the defect comes from the electrodes, whose Fermi level sets it. Every value is for this cell's 7.5 × 10¹³ defects per cm², with no correction to a lone defect. Inside the oxide that density favours smaller charges, lowers a positive defect's levels and raises a negative one's. No value has vibrations or temperature. At interface 2 the electrode has drawn O outwards, so that the oxide's outer layers there are rebuilt and have O vacancies of their own."], "members": [{"member": "F, 1.9 Å from the electrode's outer plane at interface 1", "note": "In PBEsol the oxide's inner atoms hold a little charge at the Fermi level, in the tails of the electrode's states or in states of their own. In LAK the spins of far atoms differ from the clean stack's, which adds noise to that energy.", "HSE06": -0.04, "LAK": -0.04, "r²SCAN": -0.03, "PBEsol": -0.03}, {"member": "H, 1.4 Å from the electrode's outer plane at interface 1", "note": "In PBEsol the oxide's inner atoms hold a little charge at the Fermi level, in the tails of the electrode's states or in states of their own.", "HSE06": -0.01, "LAK": -0.01, "r²SCAN": 0.0, "PBEsol": 0.0}, {"member": "N, 1.5 Å from the electrode's outer plane at interface 1", "note": "The barrier's shift is this form's, and not the defect's in general. In r²SCAN another form is 0.03 eV higher, and at this cell's density shifts it by +0.02 eV instead of −0.09. In PBEsol the oxide's inner atoms hold a little charge at the Fermi level, in the tails of the electrode's states or in states of their own.", "HSE06": -0.11, "LAK": -0.1, "r²SCAN": -0.09, "PBEsol": -0.08}, {"member": "O, 1.9 Å from the electrode's outer plane at interface 1", "note": "In PBEsol the oxide's inner atoms hold a little charge at the Fermi level, in the tails of the electrode's states or in states of their own. In LAK the spins of far atoms differ from the clean stack's, which adds noise to that energy.", "HSE06": -0.05, "LAK": -0.05, "r²SCAN": -0.04, "PBEsol": -0.03}], "agreement": {"margin": 0.02, "all methods": {"on_each_member's_sign": {"agree": 3, "disagree": 0, "too_close_to_tell": 1}, "on_each_pair's_order": {"agree": 5, "disagree": 0, "too_close_to_tell": 1}}, "LAK against HSE06": {"on_each_member's_sign": {"agree": 3, "disagree": 0, "too_close_to_tell": 1}, "on_each_pair's_order": {"agree": 5, "disagree": 0, "too_close_to_tell": 1}, "mean_difference": 0.0025, "mean_absolute_difference_as_percent_of_the_mean_size": 4.8, "mean_absolute_difference_in_changes_between_members_as_percent_of_their_mean_size": 9.7}, "r²SCAN against HSE06": {"on_each_member's_sign": {"agree": 3, "disagree": 0, "too_close_to_tell": 1}, "on_each_pair's_order": {"agree": 5, "disagree": 0, "too_close_to_tell": 1}, "mean_difference": 0.0125, "mean_absolute_difference_as_percent_of_the_mean_size": 23.8, "mean_absolute_difference_in_changes_between_members_as_percent_of_their_mean_size": 9.7}, "PBEsol against HSE06": {"on_each_member's_sign": {"agree": 3, "disagree": 0, "too_close_to_tell": 1}, "on_each_pair's_order": {"agree": 5, "disagree": 0, "too_close_to_tell": 1}, "mean_difference": 0.0175, "mean_absolute_difference_as_percent_of_the_mean_size": 33.3, "mean_absolute_difference_in_changes_between_members_as_percent_of_their_mean_size": 22.6}}}]}